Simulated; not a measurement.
{"formula": "AgInSnTe4", "space_group": "I-4", "property": "second-order optical susceptibility", "method": {"name": "r²SCAN perturbation theory to third order, for the electrons at low frequency with the ions held, on the structure from r²SCAN+rVV10", "program": "The DFT code, with our own scripts for the figures over directions", "known_error": "In our tests on CdTe, ZnGeP₂, GaAs and ZnO, whose gaps in r²SCAN are under 1.5 eV, the largest entries were 1.2, 1.2, 1.35 and 3.2 times those measured with infrared light (ZnO's by Zu et al., arXiv:2304.14532), and a smaller entry was far rougher."}, "notes": ["The response has local fields but no excitons, and keeps r²SCAN's own gap, which is about 1.0 eV on its k-mesh, though a mesh can miss the band edges.", "d is half of χ⁽²⁾, in Voigt's notation with x, y and z along a, b and c. Symmetry, and Kleinman's at low frequency, gives the entries that aren't listed, and all change sign in the inverted crystal.", "A powder's d is Kurtz and Perry's root mean square over orientations, which ignores phase matching. The largest d is a size, without its sign.", "The values leave out spin–orbit coupling.", "The remaining notes are on the crystal's structure and ground state.", "r²SCAN+rVV10 puts Cu's and Ag's filled d levels too high, so such a compound's gap is typically 0.6 to 1.1 eV too narrow, and can close.", "With spin–orbit coupling a gap in r²SCAN+rVV10 is usually too narrow, so it needn't be nearer the real one than the gap without."], "values": {"powder_d_pm_per_V": 194, "largest_d_with_pump_and_harmonic_polarised_alike_pm_per_V": 265, "light_polarised_for_that_d": "at θ = 55° from z and φ = −32° from x", "d_pm_per_V": {"d14": 204, "d31": -104}, "refractive_indices_for_light_polarised": {"across c": 3.247, "along c": 3.276}, "miller_ratio_pm_per_V": 0.219}, "structure": {"cell": {"a": 6.244, "c": 12.245}, "sites": [["Ag", "2a", 0, 0, 0], ["In", "2c", 0, 0.5, 0.25], ["Sn", "2b", 0, 0, 0.5], ["Te", "8g", 0.2207, 0.2768, 0.6371]], "relaxed_in": "r²SCAN+rVV10", "starting_structure": "a guess, made by putting other elements into another crystal's structure, and relaxing or resizing it with learned potentials"}, "ground_state": {"method": "r²SCAN+rVV10", "program": "dft", "energy_above_hull_meV_per_atom": 5, "magnetic_order": "none"}, "notes_on_the_results": {"notes": ["Miller's ratio is the powder's d over the cube of the mean linear susceptibility. The run bounds its own numerical error at 0.06 pm/V in an entry of d."]}, "run_times": {"this_property": ["r²SCAN DFPT Raman tensors and χ⁽²⁾ with their ground state (7 atoms, 4×4×4 k-mesh, 9×9×9 k-mesh for the density and further k-points of its own for the field's response): 14 min on 16 vCPUs (AMD EPYC)."]}}